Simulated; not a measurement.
{"formula": "Cs2AgAlSb2", "space_group": "Ibam", "property": "orbital make-up of the electronic states", "method": {"name": "r²SCAN+rVV10, with Löwdin's projections of the states", "program": "our DFT code", "known_error": "In our tests on 61 crystals, our DFT code and VASP agreed within 0.05 eV on a centre and 1 point on a share nine times in ten, but another choice of orbitals often changes a share by 10 to 60% of itself, and typically moves a centre by 0.1 eV, or by 0.3 for an early metal's d and 0.7 for a metal's p."}, "notes": ["Our DFT code projects the states on free atoms' orbitals, made orthogonal by Löwdin's method, and our own script averages over energy, so counts and shares are approximate.", "A shell's centre is the mean energy of the middle 80% of its filled states, over all its element's atoms, and its marks are the means around their 10% and 90% points. Its count includes its share of the bonds, so a formally empty shell has one too.", "The shares of the highest filled and the lowest empty state are means over any states that are degenerate with them. Those within 0.3 eV can differ, since a flatter band nearby can outweigh that state.", "The empty d shell of Cs isn't projected on, so the other atoms' shares take in part of that weight.", "These states are calculated without spin–orbit coupling, which would split Cs 5p and Sb 5p.", "The remaining notes are on the crystal's structure and ground state.", "With spin–orbit coupling a gap in r²SCAN+rVV10 is usually too narrow, so it needn't be nearer the real one than the gap without."], "caution": "Some of these results are doubtful; see the notes after them.", "values": {"filled_shells": {"Cs 5p": {"electrons_per_atom": 5.9, "centre_eV": -9.86, "lower_mark_eV": -10.4, "upper_mark_eV": -9.2}, "Ag 4d": {"electrons_per_atom": 9.9, "centre_eV": -4.22, "lower_mark_eV": -4.8, "upper_mark_eV": -3.3}, "Al 3p": {"electrons_per_atom": 1.9, "centre_eV": null, "lower_mark_eV": null, "upper_mark_eV": -1.4}, "Sb 5s": {"electrons_per_atom": 1.6, "centre_eV": -8.83, "lower_mark_eV": -10.6, "upper_mark_eV": -4.4}, "Sb 5p": {"electrons_per_atom": 4.2, "centre_eV": -2.03, "lower_mark_eV": -4.9, "upper_mark_eV": -0.4}}, "shares_within_0.3_eV_of_the_valence_band_top_percent": {"Sb 5p": 82, "Ag 4d": 7, "Al 3p": 2, "the rest": 9}, "shares_within_0.3_eV_of_the_conduction_band_bottom_percent": {"Sb 5p": 10, "Ag 4d": 3, "Al 3p": 1, "the rest": 86}, "shares_of_the_highest_filled_state_percent": {"Sb 5p": 85, "Ag 4d": 7, "Al 3p": 5, "the rest": 3}, "shares_of_the_lowest_empty_state_percent": {"Sb 5p": 6, "Ag 4d": 3, "the rest": 91}}, "structure": {"cell": {"a": 6.83, "b": 17.5, "c": 6.738}, "sites": [["Cs", "8j", 0.2234, 0.1747, 0], ["Ag", "4a", 0, 0, 0.25], ["Al", "4b", 0.5, 0, 0.25], ["Sb", "8j", 0.2227, 0.4124, 0]], "relaxed_in": "r²SCAN+rVV10", "starting_structure": "a calculated one from the Alexandria database"}, "ground_state": {"method": "r²SCAN+rVV10", "program": "our DFT code", "energy_above_hull_meV_per_atom": 22, "magnetic_order": "none"}, "notes_on_the_results": {"notes": ["Part of Al 3p lies far down, among the s bands, which pull its lower mark down to −9.8 eV, and can pull its centre too, which comes out at −4.35 eV, so neither is given as a value.", "Energies are from the valence-band top, and states are counted down to −12 eV, or −17 for Cs 5p, Al 3p, Sb 5s and Sb 5p. A shell may have gaps between its marks, so its centre is a mean and needn't be a level. Weight in a distant band can pull a mark far out, and the centre too.", "The highest energy at which Cs 5p holds most of the states is −9.15 eV, with no empty range between that and the next filled states.", "The rest of the states lies in shells that aren't named, such as most elements' outer s, or in no orbital, as between the atoms. At the conduction-band bottom it is so large that the named shells are a poor description. Most metals' empty p shells aren't projected on, so their neighbours' counts and shares take in part of that weight.", "The remaining notes are on the crystal's structure and ground state.", "In r²SCAN+rVV10, a gap as narrow as this crystal's is often half the real one, or less."]}, "run_times": {"this_property": ["Our DFT code, r²SCAN+rVV10 single point with density of states (12 atoms, 5×5×5 k-mesh, 9×9×9 k-mesh for the density of states): 39 s on 16 vCPUs (Intel Xeon)."]}}